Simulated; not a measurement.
{"material": "amorphous SiO₂/largely crystalline HfO₂ with an oxide layer of 75% Lu and 25% Sr", "family": "dipole layers between amorphous silica and largely crystalline hafnia", "design": {"dopant": "Lu", "codopant": "Sr", "share": 25}, "added_cations_1e14_per_cm2": {"Lu": 5.44, "Sr": 1.81}, "method": "Learned potentials made this structure. NEP89 quenched the two films, and PET-MAD relaxed them, and then, with every mass set to 25 u, melted the middle of the stack at 5000 K, held it at 3200 K for 4.5 ps, cooled it to 1400 K in 9 ps and then to 100 K, and relaxed it. r²SCAN at 500 eV (PAW, Γ point, dipole correction) then relaxed it for up to 12 steps, towards 0.12 eV/Å. Atoms tagged 0 stayed where the potentials put them, and those tagged 2 moved as one body. The undoped stacks' and crystalline oxides' values were calculated beforehand in the DFT code, with the same PAW files. A threshold shift is the vacuum step of a blank, which is the same stack with a layer of HfO₂, less this stack's.", "check_against_measurements": "This method missed its check: for six elements, differences between mean shifts were 0.32 V off, where 0.25 was allowed and predicting no change gives 0.44. That supports a large change's direction, and not its size. The other quantities are unchecked. No measured shift was compared for Lu. Measured with Sr alone, in other stacks: the most negative of five caps of unknown dose (Kirsch et al., Applied Physics Letters, 2008), whose shifts were 0.25 to 0.6 V in size (Sivasubramani et al., VLSI Symposium 2007).", "limits": "There is no silicon channel, gate metal or fixed charge, and the layer was put at the interface by hand. The potentials have no explicit long-range electrostatics. PET-MAD's energies favour large dipoles more than r²SCAN's do, so it probably exaggerates differences between layers. The slab's free faces can set its gap. The melt's height is fixed by an assumed volume for each oxide, which the added thickness mostly repeats.", "note": "This is one small glass. Its step scatters from glass to glass by 0.6 to 1.2 V, depending on the layer, so only the mean of many is a prediction. A state's shares are as the DFT code divides it among the atoms, and another division would give other shares.", "zero_of_the_shifts": "The blank only adds HfO₂ to HfO₂, which should shift nothing, yet its vacuum step lies 0.26 ± 0.05 V from that of the stack with no layer, for an unknown cause. So the zero of these shifts is unsure by about that much, and those from the blank were mostly more negative than the measured ones.", "threshold_shift_of_all_cells_V": {"mean": -0.418, "standard_error": 0.079, "cells": 126, "mean_from_the_stack_with_no_layer": -0.154}, "r2SCAN": {"vacuum_step_hafnia_less_silica_eV": -1.162, "slab_gap_eV": 3.783, "highest_filled_state_shares": {"Si": 0.0, "O": 0.92, "Hf": 0.02, "Lu": 0.06, "Sr": 0.01}, "lowest_empty_state_shares": {"Si": 0.0, "O": 0.41, "Hf": 0.59, "Lu": 0.0, "Sr": 0.0}, "threshold_shift_V": -0.755, "largest_force_left_eV_per_angstrom": 0.415, "dopants": {"Lu": {"effective_coordination_number": 5.19, "oxygen_bond_angstrom": 2.198, "share_of_its_oxygens_on_Si": 0.54, "share_of_its_oxygens_on_Hf": 0.54}, "Sr": {"effective_coordination_number": 4.86, "oxygen_bond_angstrom": 2.541, "share_of_its_oxygens_on_Si": 0.4, "share_of_its_oxygens_on_Hf": 0.6}}, "Si_O_Si_bridges": 42, "oxygens_on_one_Si": 13, "O_O_bonds": 0}, "structure_from_the_learned_potentials": {"cell_angstrom": [10.5, 10.5, 29.0], "elements": "Si Si O O Si O Si O O O O O Si O O O Si O O O O Si O O Si O O O O O Si O O O O O O Si O O Si O O O Si O O O O O O Si O Si O O O Si O Si Si O Si Si Si Si Si O Si O Si O O O O Hf O Hf O O Hf O O Hf Hf Hf O Hf Hf O Hf O O O O O O O O Hf Hf O O O Hf Hf O Hf O O O O O Hf O O Hf Hf O O O Hf O O O O O Hf O O O Hf Hf O O O O Hf Hf Hf O O O O O O Lu O Lu Lu O Lu O O O O Lu Lu O Sr O Sr O", "tags": "1110110010101001010011110011100110001110111001110010000001111010000001102221222211111211211112222121222122122211211222111121112111222122112121211111111111111111111", "positions_angstrom": [[8.776, 8.296, 11.367], [9.214, 4.329, 14.708], [9.446, 7.524, 10.117], [8.092, 8.083, 7.832], [1.604, 3.589, 9.555], [5.193, 7.157, 11.359], [3.524, 4.917, 7.858], [3.116, 3.634, 6.914], [3.101, 1.057, 10.57], [4.098, 6.416, 5.366], [4.085, 2.645, 12.061], [0.769, 2.7, 5.937], [1.022, 9.661, 11.875], [2.774, 8.664, 6.336], [2.64, 6.227, 7.499], [7.696, 1.388, 9.717], [5.498, 5.743, 5.998], [2.205, 2.307, 13.538], [1.29, 6.825, 5.41], [4.812, 10.078, 5.93], [2.096, 9.225, 10.693], [4.906, 5.775, 12.135], [8.78, 5.848, 15.018], [1.256, 9.081, 13.371], [6.309, 0.128, 6.124], [5.06, 5.32, 7.505], [4.774, 9.588, 10.772], [3.154, 9.147, 15.147], [2.99, 4.441, 9.317], [6.863, 2.955, 7.568], [2.055, 2.389, 6.893], [5.312, 2.324, 9.486], [3.482, 5.66, 12.934], [10.346, 6.828, 7.751], [1.585, 2.335, 8.451], [8.13, 5.674, 8.846], [1.182, 0.772, 12.086], [8.049, 2.272, 11.034], [6.603, 2.683, 11.752], [6.619, 6.899, 5.942], [2.506, 1.9, 11.883], [1.674, 3.162, 11.138], [8.482, 7.35, 12.62], [3.594, 10.123, 8.365], [2.75, 7.057, 6.105], [0.313, 4.6, 9.448], [8.596, 3.654, 10.396], [7.314, 8.906, 10.914], [6.418, 1.572, 5.365], [9.166, 7.465, 5.51], [8.984, 1.588, 12.074], [3.431, 10.082, 6.759], [10.021, 4.987, 6.0], [7.791, 7.989, 6.225], [2.642, 0.963, 6.395], [6.151, 4.342, 5.391], [6.517, 0.387, 7.709], [1.555, 9.14, 15.0], [9.945, 9.412, 11.609], [3.391, 10.072, 10.033], [5.204, 3.04, 10.943], [9.66, 3.036, 7.92], [9.234, 4.268, 9.067], [9.029, 7.041, 8.672], [10.364, 6.546, 6.14], [6.956, 3.012, 5.934], [6.589, 1.735, 8.595], [8.534, 3.008, 5.538], [9.867, 3.431, 6.345], [6.036, 3.618, 16.166], [5.836, 8.633, 11.572], [7.341, 9.453, 5.672], [6.199, 7.385, 23.629], [8.591, 9.134, 21.622], [3.391, 0.384, 23.576], [5.657, 3.76, 18.132], [5.87, 2.135, 21.818], [10.008, 0.381, 22.107], [6.198, 0.385, 23.629], [3.342, 9.136, 21.619], [7.264, 7.078, 14.209], [0.952, 7.778, 15.638], [10.331, 4.014, 13.566], [2.983, 2.169, 19.307], [0.937, 4.113, 17.23], [7.343, 9.134, 23.206], [2.258, 7.359, 19.063], [8.436, 2.194, 19.544], [4.757, 7.385, 22.102], [4.677, 5.673, 17.933], [3.28, 9.03, 19.473], [9.787, 3.55, 16.039], [9.864, 9.185, 17.85], [5.87, 5.634, 21.817], [3.341, 2.136, 21.62], [0.949, 0.381, 23.632], [3.341, 5.638, 21.62], [7.407, 0.406, 19.908], [8.639, 3.886, 23.581], [8.88, 5.557, 19.38], [2.095, 5.632, 23.207], [6.198, 3.886, 23.631], [0.62, 9.133, 21.819], [4.309, 2.098, 17.893], [7.344, 5.634, 23.207], [2.094, 2.132, 23.207], [8.778, 0.83, 14.864], [7.344, 2.134, 23.207], [0.949, 3.883, 23.635], [3.39, 3.884, 23.575], [7.022, 8.926, 18.538], [4.706, 7.392, 19.974], [8.591, 2.136, 21.623], [5.927, 7.382, 17.784], [1.528, 2.193, 17.676], [3.391, 7.385, 23.578], [10.007, 7.382, 22.107], [4.758, 3.886, 22.103], [4.458, 0.404, 19.963], [2.174, 4.219, 18.915], [6.828, 2.081, 18.255], [3.349, 5.767, 19.522], [0.619, 5.633, 21.82], [6.413, 0.287, 16.527], [9.807, 3.783, 19.965], [9.508, 7.415, 20.02], [0.618, 2.133, 21.822], [5.95, 0.199, 18.488], [4.471, 3.806, 19.928], [2.072, 0.132, 18.986], [0.951, 7.382, 23.632], [2.096, 9.131, 23.206], [10.007, 3.882, 22.108], [8.17, 8.443, 15.295], [8.64, 7.385, 23.582], [8.64, 0.383, 23.58], [7.723, 6.515, 17.968], [8.724, 9.276, 19.549], [4.758, 0.386, 22.104], [0.416, 0.424, 17.773], [5.869, 9.135, 21.816], [9.944, 0.439, 19.932], [8.591, 5.637, 21.622], [7.356, 4.172, 19.247], [1.995, 4.686, 15.655], [6.009, 5.543, 13.338], [5.937, 3.316, 13.979], [5.642, 1.327, 14.252], [1.898, 4.362, 13.535], [7.84, 2.122, 16.264], [10.261, 5.627, 17.845], [9.572, 7.417, 16.585], [4.535, 9.108, 17.915], [9.329, 1.67, 17.789], [5.837, 7.213, 15.827], [7.972, 3.385, 14.307], [7.012, 10.221, 14.602], [10.257, 1.677, 13.653], [1.004, 0.018, 15.775], [3.779, 0.878, 15.712], [5.146, 4.66, 10.962], [3.466, 6.801, 15.461], [6.108, 8.718, 13.199]]}, "structure_after_r2SCAN": {"cell_angstrom": [10.5, 10.5, 29.0], "elements": "Si Si O O Si O Si O O O O O Si O O O Si O O O O Si O O Si O O O O O Si O O O O O O Si O O Si O O O Si O O O O O O Si O Si O O O Si O Si Si O Si Si Si Si Si O Si O Si O O O O Hf O Hf O O Hf O O Hf Hf Hf O Hf Hf O Hf O O O O O O O O Hf Hf O O O Hf Hf O Hf O O O O O Hf O O Hf Hf O O O Hf O O O O O Hf O O O Hf Hf O O O O Hf Hf Hf O O O O O O Lu O Lu Lu O Lu O O O O Lu Lu O Sr O Sr O", "tags": "1110110010101001010011110011100110001110111001110010000001111010000001102221222211111211211112222121222122122211211222111121112111222122112121211111111111111111111", "positions_angstrom": [[9.02, 8.323, 11.283], [9.898, 4.656, 14.411], [9.627, 7.566, 10.016], [8.092, 8.083, 7.832], [1.605, 3.621, 9.506], [5.672, 7.282, 11.257], [3.524, 4.917, 7.858], [3.116, 3.634, 6.914], [3.403, 1.044, 10.617], [4.098, 6.416, 5.366], [4.026, 2.978, 11.91], [0.769, 2.7, 5.937], [1.266, 9.72, 11.814], [2.774, 8.664, 6.336], [2.64, 6.227, 7.499], [7.712, 1.358, 9.666], [5.498, 5.743, 5.998], [2.331, 2.19, 13.377], [1.29, 6.825, 5.41], [4.812, 10.078, 5.93], [2.335, 9.216, 10.661], [5.281, 5.934, 12.029], [9.224, 6.037, 14.866], [1.726, 9.355, 13.297], [6.309, 0.128, 6.124], [5.06, 5.32, 7.505], [5.05, 9.645, 10.667], [3.81, 9.136, 14.852], [3.022, 4.444, 9.324], [6.863, 2.955, 7.568], [2.055, 2.389, 6.893], [5.347, 2.402, 9.469], [3.85, 5.937, 12.794], [10.346, 6.828, 7.751], [1.585, 2.335, 8.451], [8.13, 5.674, 8.846], [1.22, 0.844, 11.733], [8.041, 2.2, 10.992], [6.641, 2.758, 11.676], [6.619, 6.899, 5.942], [2.594, 1.917, 11.733], [1.655, 3.13, 11.048], [8.652, 7.266, 12.401], [3.594, 10.123, 8.365], [2.75, 7.057, 6.105], [0.338, 4.644, 9.374], [8.76, 3.551, 10.43], [7.644, 9.1, 10.816], [6.418, 1.572, 5.365], [9.166, 7.465, 5.51], [8.788, 1.335, 12.075], [3.431, 10.082, 6.759], [10.021, 4.987, 6.0], [7.791, 7.989, 6.225], [2.642, 0.963, 6.395], [6.151, 4.342, 5.391], [6.517, 0.387, 7.709], [2.208, 9.208, 14.845], [10.221, 9.317, 11.682], [3.602, 10.062, 10.02], [5.266, 3.213, 10.879], [9.66, 3.036, 7.92], [9.261, 4.262, 9.07], [9.029, 7.041, 8.672], [10.364, 6.546, 6.14], [6.956, 3.012, 5.934], [6.589, 1.735, 8.595], [8.534, 3.008, 5.538], [9.867, 3.431, 6.345], [7.087, 3.883, 16.0], [6.187, 8.793, 11.492], [7.341, 9.453, 5.672], [7.108, 7.532, 23.349], [9.5, 9.28, 21.342], [4.301, 0.531, 23.297], [6.558, 3.924, 17.926], [6.779, 2.281, 21.538], [10.917, 0.527, 21.827], [7.108, 0.532, 23.35], [4.251, 9.282, 21.34], [7.666, 7.273, 14.131], [1.573, 7.819, 15.405], [11.0, 4.59, 13.246], [3.909, 2.293, 19.034], [1.631, 4.102, 17.021], [8.252, 9.28, 22.927], [3.139, 7.516, 18.771], [9.304, 2.391, 19.303], [5.666, 7.531, 21.823], [5.468, 5.754, 17.714], [4.136, 9.195, 19.218], [10.52, 3.802, 15.666], [10.554, 9.388, 17.553], [6.779, 5.78, 21.537], [4.25, 2.282, 21.34], [1.859, 0.528, 23.353], [4.25, 5.784, 21.34], [8.286, 0.577, 19.603], [9.549, 4.032, 23.301], [9.736, 5.73, 19.106], [3.004, 5.778, 22.928], [7.108, 4.032, 23.351], [1.529, 9.28, 21.54], [5.231, 2.24, 17.602], [8.253, 5.78, 22.928], [3.004, 2.279, 22.927], [9.638, 1.017, 14.661], [8.253, 2.28, 22.928], [1.858, 4.029, 23.355], [4.299, 4.031, 23.296], [7.792, 9.062, 18.341], [5.581, 7.524, 19.676], [9.5, 2.282, 21.343], [6.647, 7.537, 17.657], [2.494, 2.253, 17.402], [4.3, 7.531, 23.299], [10.916, 7.529, 21.828], [5.667, 4.032, 21.823], [5.35, 0.569, 19.69], [2.973, 4.336, 18.66], [7.729, 2.254, 18.008], [4.131, 5.865, 19.248], [1.528, 5.779, 21.541], [7.435, 0.462, 16.246], [10.703, 3.96, 19.696], [10.397, 7.567, 19.738], [1.528, 2.279, 21.542], [6.822, 0.377, 18.162], [5.321, 3.933, 19.669], [2.924, 0.271, 18.834], [1.86, 7.529, 23.352], [3.005, 9.278, 22.926], [10.916, 4.028, 21.828], [8.734, 8.652, 14.994], [9.549, 7.531, 23.302], [9.549, 0.53, 23.3], [8.469, 6.667, 17.77], [9.52, 9.41, 19.283], [5.668, 0.532, 21.824], [1.257, 0.568, 17.656], [6.778, 9.282, 21.537], [10.804, 0.559, 19.658], [9.5, 5.783, 21.342], [8.214, 4.309, 19.096], [2.767, 4.594, 15.487], [6.336, 5.65, 13.269], [6.714, 3.556, 13.926], [6.217, 1.585, 14.154], [2.558, 4.36, 13.354], [8.774, 2.302, 16.082], [11.034, 5.752, 17.533], [10.168, 7.592, 16.32], [5.344, 9.319, 17.637], [10.347, 2.075, 17.579], [6.374, 7.343, 15.715], [8.805, 3.547, 13.878], [7.778, 10.55, 14.185], [10.488, 2.092, 13.16], [1.875, 0.006, 15.813], [4.294, 0.92, 15.489], [5.4, 4.821, 10.84], [4.04, 6.828, 15.334], [6.51, 8.941, 13.103]]}, "run_times": ["melt and quench of 2 cells with the learned potential PET-MAD, 64 runs (163 atoms): 2,035 to 5,457 s each on 4 vCPUs (AMD EPYC, Intel Xeon).", "r²SCAN relaxation, 127 runs (163 atoms): 138 to 1,285 s each on 16 vCPUs (AMD EPYC, Intel Xeon).", "HSE06 single point, 4 runs (163 atoms): 678 to 1,212 s each on 16 vCPUs (Intel Xeon)."]}